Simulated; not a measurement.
{"material": "NbPtSi on AlGaAs₂(001)", "family": "metallic compounds on III–V and II–VI semiconductors", "design": {"semiconductor": "AlGaAs2", "face": "(001)", "contact": "NbPtSi"}, "name": "NbPtSi on AlGaAs₂(001)", "semiconductor": "AlGaAs2", "semiconductor_face": "(001)", "contact": "NbPtSi", "contact_structure": "relaxed from COD 1522281", "contact_space_group": "Pnma", "spin": "none, so any magnetic order is left out", "terminating_element": null, "segregated_element": null, "method": "Periodic cells of alternating semiconductor and contact, each with two interfaces and its own orientation of the contact, which takes the strain. The learned potential PET-MAD chose each cell's endings and arrangement. Our DFT code then relaxed all but the semiconductor's middle in r²SCAN (PAW, 480 eV). A barrier joins r²SCAN's Fermi level to the bulk's HSE06 band edges through the electrostatic potential in that middle, with spin–orbit coupling in the valence edge. It and the interface energy are means of the cell's two interfaces. The interface energy is against the bulk semiconductor and the strained contact, whose strain energy is the learned potential's, at the chemical potentials given, which are in the middle of any range that is left free, and against the pure element for any added atoms. That with no reservoir has each cell at the potentials that favour it least, of those that the two crystals allow with the difference between the two mixed elements held as given. A relaxation has settled once its forces are under 0.12 eV/Å and the next step promises under 0.03 eV, or once they are under 0.35 eV/Å and two steps have gained under 0.03 eV.", "check_against_measurements": {"summary": "This method failed its comparison with measurements on such contacts. Against 47 published barriers of cleanly laid contacts on III–V crystals, nearly all pure metals and two on an antimony-covered face, it was 0.30 eV off (root mean square), and 0.19 eV too low on average. The difference between two contacts on one crystal was 0.22 eV off, which is worse than the 0.17 eV of predicting none, though the difference between two semiconductors under one metal did beat that. These compounds, the ordered alloys and interface energies are unchecked. So these values are this method's, and aren't known to be a real contact's.", "properties": {}}, "notes": ["arsenic's chemical potential is against its layers as r²SCAN relaxed them, which lie much further apart than in grey arsenic", "every interface is clean and at 0 K; the search lets the outer 3 to 4 Å of each crystal mix, which for a reactive metal can take up most or all of the contact, as that may be only 11 Å thick", "the search is short and can miss the lowest arrangement, and the barriers have no image lowering or band bending", "the k-mesh is shifted to leave out the zone's centre, so states at a band's very edge aren't sampled; a negative barrier means that the Fermi level lies in the band, and its size is rough", "VASP supplied the band edges' small steps from the k-mesh to the true extrema, and the spin–orbit shift", "the two mixed elements' chemical potentials differ as the energies of formation of AlAs and GaAs do, or as nearly as the contact allows", "AlGaAs₂ is an ordered crystal, which stands for the alloy with equal parts", "a parent compound's calculated gap is 0.2 to 0.4 eV too narrow, so this crystal's is probably narrower than the real alloy's"], "caution": "Some of these results are doubtful; see the notes after them.", "electron_barrier_eV": 0.95, "hole_barrier_eV": 0.79, "hse06_band_gap_eV": 1.74, "interface_energy_J_per_m2": 1.42, "interface_energy_with_no_reservoir_J_per_m2": 2.1, "values_are": "means over the cells", "cells_without_a_result": 0, "barrier_standard_error_eV": 0.11, "barrier_standard_error_is": "from the difference between a cell's two interfaces", "chemical_potentials_against_the_elements_eV": {"Al": -0.79, "Ga": -0.45, "As": -0.45, "Nb": -0.86, "Pt": -0.86, "Si": -0.86}, "cells": [{"contact_face": "(001)", "contact_strains_percent": [5.1, -6.8], "area_angstrom2": 96.7, "formula": "Al24As52Ga30Nb26Pt32Si28", "electron_barrier_eV": 0.94, "hole_barrier_eV": 0.8, "interface_energy_J_per_m2": 1.46, "rough_electron_barriers_at_the_semiconductors_upper_and_lower_faces_from_the_field_in_its_middle_eV": [1.15, 0.74], "k_mesh": [4, 2, 1], "largest_force_eV_per_angstrom": 0.105, "relaxation_settled": true, "thickest_mixed_layer_angstrom": 0.0, "contact_atoms": 86, "contact_atoms_over_3.6_angstrom_from_the_semiconductors": 60, "structure_from_the_learned_potential": {"lattice_angstrom": [[8.029, 0.0, 0.0], [0.0, 12.044, 0.0], [-1.998, -2.379, 38.821]], "species": ["Nb", "Nb", "Nb", "Nb", "Si", "Si", "Si", "Si", "Pt", "Pt", "Pt", "Pt", "Pt", "Pt", "Pt", "Pt", "Si", "Si", "Si", "Si", "Nb", "Nb", "Ga", "Ga", "Ga", "Ga", "Ga", "Ga", "As", "As", "As", "As", "As", "As", "Al", "Al", "Al", "Al", "Al", "Al", "As", "As", "As", "As", "As", "As", "Ga", "Ga", "Ga", "Ga", "Ga", "Ga", "As", "As", "As", "As", "As", "As", "Al", "Al", "Al", "Al", "Al", "Al", "As", "As", "As", "As", "As", "As", "Ga", "Ga", "Ga", "Ga", "Ga", "Ga", "As", "As", "As", "As", "As", "As", "Al", "Al", "Al", "Al", "Al", "Al", "As", "As", "As", "As", "As", "As", "Ga", "Ga", "Ga", "Ga", "Ga", "Ga", "As", "As", "As", "As", "As", "As", "Al", "Al", "Al", "Al", "Al", "Al", "As", "As", "As", "As", "As", "As", "Ga", "Ga", "Ga", "Ga", "Ga", "Ga", "As", "As", "As", "As", "Pt", "Pt", "Pt", "Pt", "Pt", "Pt", "Pt", "Pt", "Si", "Si", "Si", "Si", "Nb", "Nb", "Nb", "Nb", "Nb", "Nb", "Nb", "Nb", "Si", "Si", "Si", "Si", "Pt", "Pt", "Pt", "Pt", "Pt", "Pt", "Pt", "Pt", "Si", "Si", "Si", "Si", "Nb", "Nb", "Nb", "Nb", "Nb", "Nb", "Nb", "Nb", "Si", "Si", "Si", "Si", "Pt", "Pt", "Pt", "Pt", "Pt", "Pt", "Pt", "Pt", "Si", "Si", "Si", "Si", "Nb", "Nb", "Nb", "Nb"], "cartesian_positions_angstrom": [[7.891, 6.241, -16.912], [4.142, 6.241, -16.91], [0.119, 0.276, -16.85], [3.886, 0.275, -16.849], [6.019, 8.09, -16.458], [2.006, 2.093, -16.308], [2.005, 7.814, -16.244], [6.024, 1.82, -16.135], [2.006, 10.245, -16.05], [6.022, 4.223, -15.944], [6.018, 10.519, -15.928], [2.002, 4.51, -15.918], [4.031, 8.498, -15.114], [8.005, 8.493, -15.108], [8.032, 2.45, -14.811], [4.015, 2.44, -14.806], [4.016, 4.955, -14.692], [8.023, 4.974, -14.685], [8.038, 10.814, -14.657], [4.0, 10.819, -14.656], [2.002, 0.395, -14.376], [6.009, 6.603, -14.339], [7.861, 0.677, -12.911], [4.169, 0.671, -12.899], [3.933, 7.83, -12.798], [0.082, 7.84, -12.793], [8.025, 3.718, -12.601], [4.042, 3.716, -12.599], [2.003, 0.205, -11.504], [6.022, 0.101, -11.432], [6.022, 7.862, -11.409], [2.008, 8.003, -11.312], [2.018, 4.058, -11.26], [6.033, 3.952, -11.216], [6.022, 10.021, -10.102], [2.005, 10.163, -10.092], [2.011, 2.048, -9.888], [6.024, 5.976, -9.852], [2.009, 6.04, -9.841], [6.025, 1.973, -9.812], [-0.003, 10.06, -8.647], [4.016, 10.062, -8.649], [4.001, 1.994, -8.468], [0.019, 1.995, -8.468], [8.028, 6.02, -8.472], [4.02, 6.021, -8.472], [8.031, 8.073, -7.122], [4.015, 8.075, -7.122], [4.019, 12.014, -7.099], [8.028, 12.014, -7.099], [4.014, 4.006, -7.054], [0.003, 4.006, -7.054], [6.024, -0.015, -5.678], [6.024, 4.014, -5.653], [6.023, 8.05, -5.695], [2.009, -0.022, -5.68], [2.009, 4.014, -5.65], [2.009, 8.048, -5.694], [6.022, 10.037, -4.256], [6.022, 2.007, -4.256], [6.022, 6.022, -4.256], [2.007, 10.037, -4.256], [2.007, 2.007, -4.256], [2.007, 6.022, -4.256], [0.0, 10.037, -2.844], [0.0, 2.007, -2.844], [0.0, 6.022, -2.844], [4.015, 10.037, -2.844], [4.015, 2.007, -2.844], [4.015, 6.022, -2.844], [0.0, 0.0, -1.422], [8.029, 4.015, -1.422], [8.029, 8.029, -1.422], [4.015, 12.044, -1.422], [4.015, 4.015, -1.422], [4.015, 8.029, -1.422], [6.022, 0.0, 0.0], [6.022, 4.015, 0.0], [6.022, 8.029, 0.0], [2.007, 0.0, 0.0], [2.007, 4.015, 0.0], [2.007, 8.029, 0.0], [6.022, 10.037, 1.411], [6.022, 2.007, 1.411], [6.022, 6.022, 1.411], [2.007, 10.037, 1.411], [2.007, 2.007, 1.411], [2.007, 6.022, 1.411], [0.0, 10.037, 2.822], [0.0, 2.007, 2.822], [0.0, 6.022, 2.822], [4.015, 10.037, 2.822], [4.015, 2.007, 2.822], [4.015, 6.022, 2.822], [0.0, 0.0, 4.245], [8.029, 4.015, 4.245], [8.029, 8.029, 4.245], [4.015, 12.044, 4.245], [4.015, 4.015, 4.245], [4.015, 8.029, 4.245], [6.022, 0.019, 5.646], [6.023, 4.055, 5.714], [6.023, 7.96, 5.665], [2.008, 0.02, 5.646], [2.008, 4.055, 5.714], [2.008, 7.96, 5.665], [2.006, 10.008, 6.953], [6.021, 10.008, 6.953], [6.022, 2.02, 7.068], [2.007, 2.02, 7.068], [6.023, 6.032, 7.243], [2.009, 6.032, 7.243], [8.028, 9.961, 8.308], [4.014, 9.961, 8.307], [8.028, 2.015, 8.492], [4.013, 2.016, 8.492], [4.016, 6.06, 8.707], [8.031, 6.059, 8.707], [8.031, 11.934, 9.66], [4.017, 11.935, 9.658], [0.01, 3.909, 10.11], [4.024, 3.911, 10.11], [4.022, 8.273, 10.108], [0.007, 8.272, 10.108], [2.009, 11.665, 11.229], [6.02, 11.665, 11.229], [6.026, 5.917, 11.4], [2.009, 5.918, 11.4], [2.011, 9.004, 11.691], [6.026, 9.004, 11.691], [6.024, 3.379, 11.758], [2.008, 3.38, 11.758], [4.013, 10.902, 12.721], [8.028, 10.902, 12.717], [4.013, 5.057, 12.774], [8.027, 5.058, 12.781], [0.002, 2.56, 12.861], [4.016, 2.559, 12.861], [8.032, 8.52, 12.992], [4.018, 8.521, 12.993], [2.003, 0.914, 13.525], [6.018, 0.914, 13.526], [6.02, 6.93, 13.76], [2.006, 6.93, 13.761], [2.003, 9.901, 14.548], [6.021, 9.902, 14.548], [6.017, 3.907, 14.592], [2.005, 3.907, 14.592], [8.029, 11.628, 14.993], [8.029, 5.577, 15.094], [4.014, 11.624, 14.999], [4.015, 5.582, 15.084], [8.03, 7.997, 15.477], [8.029, 1.979, 15.348], [4.015, 8.002, 15.48], [4.014, 1.974, 15.346], [6.026, 0.098, 16.399], [6.023, 6.115, 16.479], [2.008, 0.099, 16.399], [2.013, 6.115, 16.479], [6.023, 8.537, 16.803], [6.02, 2.477, 16.773], [2.006, 8.537, 16.803], [2.009, 2.477, 16.773], [8.03, 10.25, 17.249], [8.03, 4.162, 17.266], [4.015, 10.252, 17.26], [4.015, 4.164, 17.25], [8.031, 7.202, 18.301], [8.028, 1.186, 18.262], [4.013, 7.224, 18.314], [4.016, 1.169, 18.27], [6.008, 11.549, 18.78], [6.048, 5.486, 18.781], [2.026, 11.551, 18.782], [1.986, 5.485, 18.781], [6.018, 9.156, 19.123], [6.028, 3.084, 19.124], [2.023, 9.158, 19.125], [2.013, 3.082, 19.124], [8.034, 11.006, 20.085], [8.034, 4.945, 20.169], [4.019, 11.014, 20.208], [4.019, 4.946, 20.031], [8.035, 8.589, 20.49], [8.037, 2.559, 20.517], [4.022, 8.643, 20.538], [4.021, 2.496, 20.522], [6.051, 0.864, 21.08], [5.996, 6.917, 20.958], [1.986, 0.864, 21.086], [2.04, 6.918, 20.955]]}, "structure_relaxed_in_r2scan": {"lattice_angstrom": [[8.029, 0.0, 0.0], [0.0, 12.044, 0.0], [-2.005, -2.47, 38.83]], "species": ["Nb", "Nb", "Nb", "Nb", "Si", "Si", "Si", "Si", "Pt", "Pt", "Pt", "Pt", "Pt", "Pt", "Pt", "Pt", "Si", "Si", "Si", "Si", "Nb", "Nb", "Ga", "Ga", "Ga", "Ga", "Ga", "Ga", "As", "As", "As", "As", "As", "As", "Al", "Al", "Al", "Al", "Al", "Al", "As", "As", "As", "As", "As", "As", "Ga", "Ga", "Ga", "Ga", "Ga", "Ga", "As", "As", "As", "As", "As", "As", "Al", "Al", "Al", "Al", "Al", "Al", "As", "As", "As", "As", "As", "As", "Ga", "Ga", "Ga", "Ga", "Ga", "Ga", "As", "As", "As", "As", "As", "As", "Al", "Al", "Al", "Al", "Al", "Al", "As", "As", "As", "As", "As", "As", "Ga", "Ga", "Ga", "Ga", "Ga", "Ga", "As", "As", "As", "As", "As", "As", "Al", "Al", "Al", "Al", "Al", "Al", "As", "As", "As", "As", "As", "As", "Ga", "Ga", "Ga", "Ga", "Ga", "Ga", "As", "As", "As", "As", "Pt", "Pt", "Pt", "Pt", "Pt", "Pt", "Pt", "Pt", "Si", "Si", "Si", "Si", "Nb", "Nb", "Nb", "Nb", "Nb", "Nb", "Nb", "Nb", "Si", "Si", "Si", "Si", "Pt", "Pt", "Pt", "Pt", "Pt", "Pt", "Pt", "Pt", "Si", "Si", "Si", "Si", "Nb", "Nb", "Nb", "Nb", "Nb", "Nb", "Nb", "Nb", "Si", "Si", "Si", "Si", "Pt", "Pt", "Pt", "Pt", "Pt", "Pt", "Pt", "Pt", "Si", "Si", "Si", "Si", "Nb", "Nb", "Nb", "Nb"], "cartesian_positions_angstrom": [[7.899, 6.304, -16.867], [4.143, 6.304, -16.866], [0.141, 0.353, -16.834], [3.873, 0.352, -16.834], [6.021, 8.225, -16.498], [2.008, 2.231, -16.285], [2.007, 7.876, -16.252], [6.023, 1.865, -16.132], [2.007, 10.299, -16.014], [6.022, 4.284, -15.929], [6.022, 10.601, -15.957], [2.006, 4.622, -15.924], [4.043, 8.58, -15.128], [8.0, 8.578, -15.128], [8.018, 2.465, -14.789], [4.029, 2.46, -14.787], [4.034, 4.978, -14.634], [8.008, 4.983, -14.632], [8.047, 10.875, -14.646], [3.997, 10.876, -14.646], [2.007, 0.475, -14.339], [6.02, 6.705, -14.357], [7.868, 0.675, -12.868], [4.174, 0.674, -12.865], [3.919, 7.734, -12.862], [0.093, 7.733, -12.861], [8.015, 3.703, -12.587], [4.033, 3.701, -12.587], [2.007, 0.163, -11.461], [6.022, 0.088, -11.412], [6.021, 7.868, -11.449], [2.007, 7.927, -11.375], [2.009, 3.993, -11.252], [6.023, 3.94, -11.207], [6.022, 9.989, -10.113], [2.007, 10.094, -10.121], [2.008, 2.002, -9.864], [6.023, 5.989, -9.88], [2.008, 5.994, -9.861], [6.023, 1.966, -9.806], [0.001, 10.034, -8.649], [4.014, 10.035, -8.65], [4.002, 1.982, -8.449], [0.014, 1.982, -8.449], [8.026, 6.006, -8.478], [4.019, 6.006, -8.478], [8.032, 8.057, -7.129], [4.013, 8.057, -7.129], [4.016, 11.991, -7.105], [8.028, 11.991, -7.105], [4.016, 4.003, -7.056], [-0.0, 4.003, -7.056], [6.022, -0.021, -5.682], [6.022, 4.014, -5.653], [6.023, 8.046, -5.698], [2.008, -0.025, -5.683], [2.008, 4.014, -5.654], [2.008, 8.044, -5.695], [6.022, 10.037, -4.256], [6.022, 2.007, -4.256], [6.022, 6.022, -4.256], [2.007, 10.037, -4.256], [2.007, 2.007, -4.256], [2.007, 6.022, -4.256], [0.0, 10.037, -2.844], [0.0, 2.007, -2.844], [0.0, 6.022, -2.844], [4.015, 10.037, -2.844], [4.015, 2.007, -2.844], [4.015, 6.022, -2.844], [0.0, 0.0, -1.422], [8.029, 4.015, -1.422], [8.029, 8.029, -1.422], [4.015, 12.044, -1.422], [4.015, 4.015, -1.422], [4.015, 8.029, -1.422], [6.022, 0.0, 0.0], [6.022, 4.015, 0.0], [6.022, 8.029, 0.0], [2.007, 0.0, 0.0], [2.007, 4.015, 0.0], [2.007, 8.029, 0.0], [6.022, 10.037, 1.411], [6.022, 2.007, 1.411], [6.022, 6.022, 1.411], [2.007, 10.037, 1.411], [2.007, 2.007, 1.411], [2.007, 6.022, 1.411], [0.0, 10.037, 2.822], [0.0, 2.007, 2.822], [0.0, 6.022, 2.822], [4.015, 10.037, 2.822], [4.015, 2.007, 2.822], [4.015, 6.022, 2.822], [0.0, 0.0, 4.245], [8.029, 4.015, 4.245], [8.029, 8.029, 4.245], [4.015, 12.044, 4.245], [4.015, 4.015, 4.245], [4.015, 8.029, 4.245], [6.022, 0.056, 5.647], [6.022, 4.079, 5.704], [6.022, 7.985, 5.649], [2.008, 0.056, 5.647], [2.008, 4.079, 5.704], [2.007, 7.985, 5.65], [2.007, 10.039, 6.951], [6.022, 10.039, 6.951], [6.022, 2.06, 7.09], [2.008, 2.06, 7.09], [6.023, 6.066, 7.233], [2.008, 6.066, 7.233], [8.03, 9.994, 8.294], [4.015, 9.994, 8.295], [8.03, 2.05, 8.539], [4.015, 2.051, 8.542], [4.016, 6.113, 8.698], [8.03, 6.112, 8.7], [8.03, 11.951, 9.684], [4.015, 11.951, 9.684], [0.001, 3.982, 10.115], [4.016, 3.986, 10.114], [4.016, 8.348, 10.124], [0.001, 8.349, 10.125], [2.009, 11.652, 11.206], [6.022, 11.652, 11.206], [6.026, 5.754, 11.3], [2.005, 5.755, 11.3], [2.008, 9.049, 11.714], [6.024, 9.049, 11.714], [6.024, 3.202, 11.719], [2.007, 3.202, 11.719], [4.016, 10.86, 12.787], [8.03, 10.863, 12.782], [4.015, 4.954, 12.736], [8.03, 4.949, 12.748], [0.001, 2.467, 12.921], [4.016, 2.471, 12.934], [8.031, 8.469, 13.001], [4.016, 8.462, 12.988], [2.009, 0.836, 13.545], [6.023, 0.836, 13.545], [6.026, 6.847, 13.644], [2.006, 6.847, 13.644], [2.007, 9.866, 14.613], [6.025, 9.866, 14.613], [6.017, 3.819, 14.584], [2.014, 3.819, 14.584], [8.031, 11.606, 15.016], [8.031, 5.541, 15.041], [4.016, 11.594, 15.026], [4.016, 5.559, 15.023], [8.031, 7.927, 15.464], [8.031, 1.921, 15.38], [4.016, 7.936, 15.452], [4.016, 1.907, 15.388], [6.024, 0.094, 16.433], [6.023, 6.116, 16.431], [2.01, 0.094, 16.433], [2.01, 6.115, 16.43], [6.026, 8.497, 16.826], [6.023, 2.451, 16.806], [2.007, 8.497, 16.825], [2.01, 2.452, 16.806], [8.032, 10.234, 17.246], [8.031, 4.158, 17.247], [4.017, 10.214, 17.263], [4.017, 4.17, 17.21], [8.031, 7.21, 18.33], [8.031, 1.211, 18.286], [4.016, 7.232, 18.304], [4.016, 1.184, 18.318], [6.008, 11.525, 18.77], [6.039, 5.468, 18.731], [2.024, 11.526, 18.77], [1.994, 5.468, 18.731], [6.024, 9.159, 19.138], [6.014, 3.104, 19.146], [2.009, 9.159, 19.138], [2.019, 3.104, 19.146], [8.031, 11.017, 20.108], [8.031, 4.896, 20.148], [4.017, 10.962, 20.209], [4.016, 4.941, 20.05], [8.031, 8.615, 20.552], [8.032, 2.548, 20.542], [4.017, 8.61, 20.547], [4.016, 2.516, 20.57], [6.027, 0.832, 21.059], [6.056, 6.88, 20.901], [2.007, 0.831, 21.06], [1.977, 6.881, 20.9]]}}, {"contact_face": "(011)", "contact_strains_percent": [-3.4, -6.8], "area_angstrom2": 96.7, "formula": "Al24As54Ga32Nb25Pt32Si32", "electron_barrier_eV": 0.95, "hole_barrier_eV": 0.78, "interface_energy_J_per_m2": 1.38, "rough_electron_barriers_at_the_semiconductors_upper_and_lower_faces_from_the_field_in_its_middle_eV": [0.89, 1.02], "k_mesh": [4, 2, 1], "largest_force_eV_per_angstrom": 0.061, "relaxation_settled": true, "thickest_mixed_layer_angstrom": 0.0, "contact_atoms": 89, "contact_atoms_over_3.6_angstrom_from_the_semiconductors": 65, "structure_from_the_learned_potential": {"lattice_angstrom": [[8.029, 0.0, 0.0], [0.0, 12.044, 0.0], [-2.98, 2.518, 40.416]], "species": ["Nb", "Nb", "Nb", "Nb", "Nb", "Nb", "Nb", "Nb", "Pt", "Pt", "Pt", "Pt", "Si", "Si", "Si", "Si", "Si", "Si", "Si", "Si", "Pt", "Pt", "Pt", "Pt", "Ga", "Ga", "Ga", "Ga", "Ga", "Ga", "Ga", "Ga", "As", "As", "As", "As", "As", "As", "Al", "Al", "Al", "Al", "Al", "Al", "As", "As", "As", "As", "As", "As", "Ga", "Ga", "Ga", "Ga", "Ga", "Ga", "As", "As", "As", "As", "As", "As", "Al", "Al", "Al", "Al", "Al", "Al", "As", "As", "As", "As", "As", "As", "Ga", "Ga", "Ga", "Ga", "Ga", "Ga", "As", "As", "As", "As", "As", "As", "Al", "Al", "Al", "Al", "Al", "Al", "As", "As", "As", "As", "As", "As", "Ga", "Ga", "Ga", "Ga", "Ga", "Ga", "As", "As", "As", "As", "As", "As", "Al", "Al", "Al", "Al", "Al", "Al", "As", "As", "As", "As", "As", "As", "Ga", "Ga", "Ga", "Ga", "Ga", "Ga", "As", "As", "As", "As", "As", "As", "Nb", "Pt", "Si", "Pt", "Si", "Pt", "Pt", "Si", "Si", "Si", "Si", "Si", "Pt", "Si", "Pt", "Pt", "Pt", "Nb", "Nb", "Nb", "Nb", "Nb", "Nb", "Nb", "Nb", "Pt", "Pt", "Pt", "Pt", "Si", "Si", "Si", "Si", "Si", "Si", "Si", "Si", "Pt", "Pt", "Pt", "Pt", "Nb", "Nb", "Nb", "Nb", "Nb", "Nb", "Nb", "Nb", "Pt", "Pt", "Pt", "Pt", "Si", "Si", "Si", "Si", "Si", "Si", "Si", "Si", "Pt", "Pt", "Pt", "Pt"], "cartesian_positions_angstrom": [[0.723, 1.633, -17.638], [4.74, 10.432, -17.614], [4.723, 4.429, -17.579], [0.705, 7.634, -17.564], [7.848, 4.694, -17.252], [3.835, 7.371, -17.251], [7.868, 10.693, -17.22], [3.852, 1.372, -17.227], [2.26, 3.607, -16.248], [6.28, 8.454, -16.244], [6.295, 2.545, -16.149], [2.28, 9.519, -16.143], [2.017, 11.868, -16.152], [6.028, 0.203, -16.143], [1.984, 6.01, -15.99], [5.993, 6.056, -15.994], [4.359, 3.242, -15.026], [0.347, 8.815, -15.018], [0.254, 3.156, -14.969], [4.273, 8.916, -14.963], [4.125, 11.368, -14.97], [0.114, 0.703, -14.974], [3.995, 5.604, -14.826], [8.007, 6.447, -14.825], [2.566, 1.569, -14.44], [6.584, 10.494, -14.444], [4.06, 7.487, -13.014], [0.037, 4.571, -13.009], [4.068, 4.316, -12.69], [0.062, 7.741, -12.689], [7.929, 0.094, -12.637], [3.913, 11.972, -12.631], [5.996, 7.985, -11.434], [1.976, 4.071, -11.431], [2.131, 7.985, -11.42], [6.137, 4.07, -11.419], [1.913, 12.002, -11.203], [5.932, 0.057, -11.204], [6.06, 6.033, -9.937], [2.046, 6.025, -9.935], [5.985, 9.976, -9.953], [1.97, 2.082, -9.95], [2.013, 9.938, -9.905], [6.03, 2.118, -9.903], [8.006, 9.987, -8.544], [3.993, 2.064, -8.543], [0.032, 6.025, -8.52], [4.048, 6.026, -8.519], [4.013, 10.019, -8.505], [-0.002, 2.033, -8.502], [4.012, 0.024, -7.12], [8.029, 12.026, -7.12], [4.014, 4.039, -7.081], [8.028, 8.013, -7.082], [0.006, 4.036, -7.077], [4.02, 8.017, -7.078], [6.022, 0.001, -5.686], [6.024, 4.017, -5.664], [6.025, 8.026, -5.659], [2.007, -0.001, -5.684], [2.011, 4.019, -5.658], [2.009, 8.028, -5.663], [6.022, 10.037, -4.256], [6.022, 2.007, -4.256], [6.022, 6.022, -4.256], [2.007, 10.037, -4.256], [2.007, 2.007, -4.256], [2.007, 6.022, -4.256], [0.0, 10.037, -2.844], [0.0, 2.007, -2.844], [0.0, 6.022, -2.844], [4.015, 10.037, -2.844], [4.015, 2.007, -2.844], [4.015, 6.022, -2.844], [0.0, 0.0, -1.422], [8.029, 4.015, -1.422], [8.029, 8.029, -1.422], [4.015, 12.044, -1.422], [4.015, 4.015, -1.422], [4.015, 8.029, -1.422], [6.022, 0.0, 0.0], [6.022, 4.015, 0.0], [6.022, 8.029, 0.0], [2.007, 0.0, 0.0], [2.007, 4.015, 0.0], [2.007, 8.029, 0.0], [6.022, 10.037, 1.411], [6.022, 2.007, 1.411], [6.022, 6.022, 1.411], [2.007, 10.037, 1.411], [2.007, 2.007, 1.411], [2.007, 6.022, 1.411], [0.0, 10.037, 2.822], [0.0, 2.007, 2.822], [0.0, 6.022, 2.822], [4.015, 10.037, 2.822], [4.015, 2.007, 2.822], [4.015, 6.022, 2.822], [0.0, 0.0, 4.245], [8.029, 4.015, 4.245], [8.029, 8.029, 4.245], [4.015, 12.044, 4.245], [4.015, 4.015, 4.245], [4.015, 8.029, 4.245], [6.025, 0.005, 5.684], [6.028, 4.007, 5.674], [6.022, 8.008, 5.655], [2.009, -0.017, 5.688], [2.003, 4.011, 5.664], [2.006, 8.047, 5.682], [6.022, 10.01, 7.044], [1.971, 6.022, 7.057], [1.996, 2.006, 7.075], [6.017, 6.013, 7.076], [6.042, 2.016, 7.107], [2.025, 10.036, 7.132], [3.999, 2.048, 8.48], [3.978, 5.991, 8.454], [7.992, 10.032, 8.506], [4.079, 10.043, 8.527], [8.014, 6.014, 8.504], [0.026, 2.025, 8.538], [4.098, 7.971, 9.868], [0.042, 8.032, 9.916], [4.102, 0.077, 9.923], [8.013, -0.006, 9.943], [3.962, 4.028, 9.94], [7.97, 4.032, 9.981], [2.074, 11.61, 11.168], [6.058, 7.637, 11.307], [2.061, 7.921, 11.349], [5.93, 4.06, 11.372], [6.053, 0.265, 11.428], [1.966, 4.227, 11.386], [3.386, 10.042, 12.782], [5.985, 5.855, 13.066], [5.959, 2.247, 12.904], [1.937, 6.056, 13.148], [1.905, 2.74, 13.19], [5.948, 10.91, 13.422], [2.01, 0.371, 13.456], [5.796, 8.482, 13.486], [1.581, 8.418, 13.632], [7.954, 5.222, 14.36], [0.011, 11.651, 14.375], [3.988, 5.465, 14.31], [3.986, 2.244, 14.277], [4.098, 11.9, 14.529], [7.863, 2.755, 14.315], [3.774, 7.905, 14.645], [7.724, 9.211, 14.702], [2.249, 10.243, 15.449], [2.133, 4.153, 15.524], [6.216, 0.934, 15.648], [6.275, 6.873, 15.664], [5.566, 3.973, 15.717], [1.277, 7.094, 15.904], [5.293, 9.932, 16.011], [1.475, 1.166, 16.044], [3.835, 6.094, 16.84], [3.838, 0.066, 16.974], [7.861, 4.996, 16.974], [7.845, 10.993, 16.888], [3.622, 2.505, 16.866], [3.469, 8.483, 17.058], [7.59, 2.656, 16.936], [7.503, 8.614, 17.096], [5.842, 5.562, 18.071], [5.89, 11.618, 18.112], [1.891, 5.514, 18.075], [1.837, 11.475, 18.093], [1.589, 3.115, 18.2], [1.524, 9.084, 18.224], [5.578, 2.025, 18.169], [5.518, 7.981, 18.266], [8.01, 6.895, 19.176], [8.025, 0.913, 19.1], [4.007, 4.171, 19.139], [4.002, 10.196, 19.178], [3.133, 1.16, 19.552], [3.127, 7.182, 19.646], [7.163, 3.908, 19.596], [7.136, 9.918, 19.644], [5.588, 6.108, 20.529], [5.606, 0.07, 20.555], [1.599, 4.977, 20.547], [1.568, 11.013, 20.533], [5.281, 2.47, 20.646], [5.268, 8.517, 20.718], [1.27, 2.571, 20.654], [1.251, 8.597, 20.694], [7.639, 5.591, 21.713], [7.624, 11.632, 21.769], [3.614, 5.466, 21.765], [3.618, 11.517, 21.713], [3.302, 3.086, 21.81], [3.278, 9.151, 21.866], [7.318, 1.96, 21.81], [7.301, 7.955, 21.872]]}, "structure_relaxed_in_r2scan": {"lattice_angstrom": [[8.029, 0.0, 0.0], [0.0, 12.044, 0.0], [-3.074, 2.503, 40.406]], "species": ["Nb", "Nb", "Nb", "Nb", "Nb", "Nb", "Nb", "Nb", "Pt", "Pt", "Pt", "Pt", "Si", "Si", "Si", "Si", "Si", "Si", "Si", "Si", "Pt", "Pt", "Pt", "Pt", "Ga", "Ga", "Ga", "Ga", "Ga", "Ga", "Ga", "Ga", "As", "As", "As", "As", "As", "As", "Al", "Al", "Al", "Al", "Al", "Al", "As", "As", "As", "As", "As", "As", "Ga", "Ga", "Ga", "Ga", "Ga", "Ga", "As", "As", "As", "As", "As", "As", "Al", "Al", "Al", "Al", "Al", "Al", "As", "As", "As", "As", "As", "As", "Ga", "Ga", "Ga", "Ga", "Ga", "Ga", "As", "As", "As", "As", "As", "As", "Al", "Al", "Al", "Al", "Al", "Al", "As", "As", "As", "As", "As", "As", "Ga", "Ga", "Ga", "Ga", "Ga", "Ga", "As", "As", "As", "As", "As", "As", "Al", "Al", "Al", "Al", "Al", "Al", "As", "As", "As", "As", "As", "As", "Ga", "Ga", "Ga", "Ga", "Ga", "Ga", "As", "As", "As", "As", "As", "As", "Nb", "Pt", "Si", "Pt", "Si", "Pt", "Pt", "Si", "Si", "Si", "Si", "Si", "Pt", "Si", "Pt", "Pt", "Pt", "Nb", "Nb", "Nb", "Nb", "Nb", "Nb", "Nb", "Nb", "Pt", "Pt", "Pt", "Pt", "Si", "Si", "Si", "Si", "Si", "Si", "Si", "Si", "Pt", "Pt", "Pt", "Pt", "Nb", "Nb", "Nb", "Nb", "Nb", "Nb", "Nb", "Nb", "Pt", "Pt", "Pt", "Pt", "Si", "Si", "Si", "Si", "Si", "Si", "Si", "Si", "Pt", "Pt", "Pt", "Pt"], "cartesian_positions_angstrom": [[0.829, 1.649, -17.593], [4.834, 10.421, -17.571], [4.792, 4.419, -17.559], [0.776, 7.646, -17.539], [7.872, 4.707, -17.238], [3.857, 7.364, -17.233], [7.915, 10.675, -17.261], [3.902, 1.394, -17.262], [2.266, 3.644, -16.232], [6.283, 8.422, -16.221], [6.344, 2.526, -16.139], [2.325, 9.542, -16.126], [2.053, 11.866, -16.141], [6.068, 0.207, -16.138], [1.954, 6.014, -15.929], [5.968, 6.047, -15.931], [4.407, 3.237, -15.075], [0.392, 8.824, -15.059], [0.304, 3.074, -14.953], [4.317, 8.996, -14.944], [4.162, 11.408, -14.961], [0.151, 0.666, -14.962], [3.962, 5.551, -14.789], [7.976, 6.507, -14.784], [2.647, 1.593, -14.464], [6.654, 10.476, -14.472], [4.034, 7.465, -13.058], [0.019, 4.592, -13.056], [4.04, 4.35, -12.644], [0.03, 7.699, -12.636], [7.908, 0.092, -12.636], [3.892, 11.967, -12.631], [5.945, 7.986, -11.443], [1.93, 4.063, -11.442], [2.128, 7.992, -11.432], [6.139, 4.056, -11.437], [1.894, 12.008, -11.219], [5.912, 0.041, -11.22], [6.039, 6.022, -9.948], [2.025, 6.025, -9.946], [5.97, 9.97, -9.95], [1.955, 2.078, -9.95], [2.001, 9.94, -9.914], [6.015, 2.11, -9.916], [7.995, 9.987, -8.54], [3.981, 2.06, -8.541], [0.012, 6.027, -8.519], [4.029, 6.019, -8.519], [3.997, 10.016, -8.499], [-0.019, 2.031, -8.499], [4.004, 0.02, -7.125], [8.019, 12.027, -7.125], [4.003, 4.033, -7.084], [8.017, 8.013, -7.084], [-0.004, 4.033, -7.083], [4.01, 8.014, -7.083], [6.014, 0.001, -5.69], [6.015, 4.018, -5.667], [6.016, 8.025, -5.662], [1.999, -0.0, -5.689], [2.001, 4.02, -5.661], [2.0, 8.027, -5.667], [6.022, 10.037, -4.256], [6.022, 2.007, -4.256], [6.022, 6.022, -4.256], [2.007, 10.037, -4.256], [2.007, 2.007, -4.256], [2.007, 6.022, -4.256], [0.0, 10.037, -2.844], [0.0, 2.007, -2.844], [0.0, 6.022, -2.844], [4.015, 10.037, -2.844], [4.015, 2.007, -2.844], [4.015, 6.022, -2.844], [0.0, 0.0, -1.422], [8.029, 4.015, -1.422], [8.029, 8.029, -1.422], [4.015, 12.044, -1.422], [4.015, 4.015, -1.422], [4.015, 8.029, -1.422], [6.022, 0.0, 0.0], [6.022, 4.015, 0.0], [6.022, 8.029, 0.0], [2.007, 0.0, 0.0], [2.007, 4.015, 0.0], [2.007, 8.029, 0.0], [6.022, 10.037, 1.411], [6.022, 2.007, 1.411], [6.022, 6.022, 1.411], [2.007, 10.037, 1.411], [2.007, 2.007, 1.411], [2.007, 6.022, 1.411], [0.0, 10.037, 2.822], [0.0, 2.007, 2.822], [0.0, 6.022, 2.822], [4.015, 10.037, 2.822], [4.015, 2.007, 2.822], [4.015, 6.022, 2.822], [0.0, 0.0, 4.245], [8.029, 4.015, 4.245], [8.029, 8.029, 4.245], [4.015, 12.044, 4.245], [4.015, 4.015, 4.245], [4.015, 8.029, 4.245], [6.025, 0.017, 5.678], [6.028, 4.016, 5.672], [6.023, 8.018, 5.65], [2.009, 0.0, 5.683], [2.004, 4.019, 5.658], [2.006, 8.052, 5.678], [6.029, 10.021, 7.044], [1.979, 6.027, 7.063], [2.009, 2.022, 7.084], [6.02, 6.027, 7.082], [6.052, 2.026, 7.116], [2.03, 10.048, 7.128], [4.014, 2.072, 8.488], [3.985, 6.018, 8.472], [7.999, 10.054, 8.5], [4.083, 10.067, 8.521], [8.021, 6.024, 8.51], [0.038, 2.034, 8.552], [4.084, 8.013, 9.889], [0.033, 8.056, 9.912], [4.126, 0.099, 9.923], [8.04, 0.004, 9.958], [3.978, 4.053, 9.957], [7.991, 4.046, 10.0], [2.106, 11.604, 11.154], [6.058, 7.671, 11.296], [2.035, 7.933, 11.341], [5.953, 4.085, 11.377], [6.082, 0.268, 11.434], [1.984, 4.247, 11.393], [3.437, 10.04, 12.796], [6.022, 5.89, 13.072], [5.977, 2.262, 12.873], [1.956, 6.073, 13.154], [1.953, 2.708, 13.147], [5.937, 10.898, 13.424], [1.973, 0.36, 13.449], [5.816, 8.469, 13.483], [1.554, 8.4, 13.611], [7.989, 5.162, 14.338], [0.002, 11.616, 14.399], [4.005, 5.479, 14.27], [4.018, 2.219, 14.207], [4.078, 11.914, 14.519], [7.901, 2.723, 14.257], [3.759, 7.887, 14.611], [7.729, 9.2, 14.729], [2.242, 10.216, 15.463], [2.183, 4.125, 15.482], [6.232, 0.935, 15.62], [6.284, 6.829, 15.616], [5.549, 3.948, 15.678], [1.256, 7.09, 15.918], [5.269, 9.899, 15.964], [1.448, 1.174, 16.058], [3.839, 6.098, 16.843], [3.832, 0.052, 16.957], [7.861, 4.976, 16.961], [7.816, 10.976, 16.916], [3.608, 2.496, 16.875], [3.445, 8.462, 17.052], [7.571, 2.643, 16.96], [7.491, 8.595, 17.104], [5.848, 5.563, 18.066], [5.87, 11.63, 18.112], [1.894, 5.48, 18.055], [1.834, 11.46, 18.094], [1.585, 3.118, 18.198], [1.511, 9.108, 18.209], [5.561, 1.996, 18.142], [5.503, 7.943, 18.228], [8.044, 6.885, 19.202], [8.027, 0.884, 19.146], [4.018, 4.17, 19.164], [4.017, 10.19, 19.213], [3.104, 1.164, 19.526], [3.072, 7.2, 19.603], [7.13, 3.866, 19.545], [7.074, 9.878, 19.613], [5.572, 6.094, 20.542], [5.59, 0.065, 20.57], [1.588, 4.944, 20.542], [1.544, 10.995, 20.547], [5.26, 2.441, 20.641], [5.229, 8.465, 20.711], [1.254, 2.567, 20.663], [1.212, 8.619, 20.702], [7.624, 5.602, 21.691], [7.604, 11.619, 21.762], [3.595, 5.458, 21.75], [3.593, 11.477, 21.706], [3.295, 3.089, 21.798], [3.25, 9.131, 21.863], [7.302, 1.944, 21.794], [7.269, 7.946, 21.863]]}}], "notes_on_the_results": {"notes": ["the search could add or remove atoms at the chemical potentials given, as if from a reservoir, and the interface energy includes what that gained; had the two crystals been their only source, with pure elements left over or the alloy's proportions shifted, the same cells would give 2.10 J/m², or less if those elements reacted in turn", "along (001) this ordered alloy is a stack of pure planes, and the search tried only three of each face's four endings, so which parent compound's layer meets the contact, and a surplus of up to a plane, may come from that limit or from only a slight preference"]}, "run_times": ["structure search with the learned potential PET-MAD, 2 runs (192 to 199 atoms): 945 to 1,041 s each on 16 vCPUs (AMD EPYC, Intel Xeon).", "r²SCAN relaxation in our DFT code, 2 runs (192 to 199 atoms): 332 to 423 s each on 16 vCPUs (AMD EPYC).", "r²SCAN single point in our DFT code (192 atoms): 602 s on 60 vCPUs (AMD EPYC).", "r²SCAN single point in our DFT code (199 atoms): 357 s on 60 vCPUs (Intel Xeon)."]}